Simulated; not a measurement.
{"series": "On HfF₄(-111), one Hf atom takes one CH₃ after another", "what_changes": "their number", "about": "These values are gathered from the members' own records, and the series may have further members that aren't given here. A pair of members is compared in the methods that have both. The methods disagree on it if two put it in opposite orders, each by more than any stated margin, and it's otherwise too close to tell if one is within that margin. Signs are counted likewise. A percentage is null where the mean size is within the margin. Agreement between methods doesn't show that they're right.", "quantities": [{"quantity": "the energy to take up the last ligand from its acid, in eV", "methods_and_checks": ["A model of a step in thermal atomic layer etching. Materials and reagents are varied systematically, so this pair needn't be a known or workable etch. Each value is the energy of its equation's right side less the left, so a large positive one is a very unfavourable step. What isn't in square brackets is a gas. Each gas is the one written molecule, though some would condense or form dimers, as those of Al and Ga do strongly. Plane-wave PAW DFT, with no zero-point terms. Learned potentials proposed the structures, r²SCAN+rVV10 converged them, and any other method is a single point on those. RPBE has no dispersion term, so can put a state that dispersion binds, as it does a large adsorbed molecule, far too high. This sort missed our check against the temperatures at which chlorosilanes and TiCl₄ begin to etch fluoride powders, which tests only an order. Over 17 cases, the energy of an atom's whole removal from one flat face in r²SCAN+rVV10 put 28 of 38 like pairs (74%) in the measured order, where the mark was 75% and chance gives 50%. Those cases rest on seven slabs, and no other ligand or sort of surface was tested. With two or more ligands on the atom, one search alone can miss a far lower form. "], "members": [{"member": "1", "note": "[surface] + CH₄ → [Hf with 1 CH₃] + HF. This slab ends otherwise than ZrF₄'s of the same face, with two terminal F on the site for one, so their difference isn't the element's.", "r²SCAN+rVV10": 2.43, "HSE06-D3(BJ)": 2.27, "rev-vdW-DF2": 2.36, "RPBE": 2.39, "ωB97M-V": 2.32}, {"member": "2", "note": "[Hf with 1 CH₃] + CH₄ → [Hf with 2 CH₃] + HF. With 2 CH₃, a form with a ligand on a neighbouring atom may lie lower. This slab ends otherwise than ZrF₄'s of the same face, with two terminal F on the site for one, so their difference isn't the element's.", "r²SCAN+rVV10": 2.49, "HSE06-D3(BJ)": 2.33, "rev-vdW-DF2": 2.43, "RPBE": 2.48, "ωB97M-V": 2.39}, {"member": "3", "note": "[Hf with 2 CH₃] + CH₄ → [Hf with 3 CH₃] + HF. With 2 CH₃, a form with a ligand on a neighbouring atom may lie lower. With 3 CH₃, a form with a ligand on a neighbouring atom may lie lower. This slab ends otherwise than ZrF₄'s of the same face, with two terminal F on the site for one, so their difference isn't the element's.", "r²SCAN+rVV10": 2.97, "HSE06-D3(BJ)": 2.82, "rev-vdW-DF2": 2.89, "RPBE": 3.11, "ωB97M-V": 2.96}, {"member": "4", "note": "[Hf with 3 CH₃] + CH₄ → [Hf with 4 CH₃] + HF. With 3 CH₃, a form with a ligand on a neighbouring atom may lie lower. With 4 CH₃, a form with a ligand on a neighbouring atom may lie lower. With 4 CH₃, a ligand is mainly bonded to a neighbouring Hf atom. This slab ends otherwise than ZrF₄'s of the same face, with two terminal F on the site for one, so their difference isn't the element's.", "r²SCAN+rVV10": 3.27, "HSE06-D3(BJ)": 3.15, "rev-vdW-DF2": 3.12, "RPBE": 3.16, "ωB97M-V": 3.21}], "agreement": {"margin": 0.03, "all methods but RPBE": {"on_each_member's_sign": {"agree": 4, "disagree": 0}, "on_each_pair's_order": {"agree": 6, "disagree": 0}}, "all methods": {"on_each_member's_sign": {"agree": 4, "disagree": 0}, "on_each_pair's_order": {"agree": 6, "disagree": 0}}, "HSE06-D3(BJ) against r²SCAN+rVV10": {"on_each_member's_sign": {"agree": 4, "disagree": 0}, "on_each_pair's_order": {"agree": 6, "disagree": 0}, "mean_difference": -0.148, "mean_absolute_difference_as_percent_of_the_mean_size": 5.3, "mean_absolute_difference_in_changes_between_members_as_percent_of_their_mean_size": 4.3}, "rev-vdW-DF2 against r²SCAN+rVV10": {"on_each_member's_sign": {"agree": 4, "disagree": 0}, "on_each_pair's_order": {"agree": 6, "disagree": 0}, "mean_difference": -0.09, "mean_absolute_difference_as_percent_of_the_mean_size": 3.2, "mean_absolute_difference_in_changes_between_members_as_percent_of_their_mean_size": 9.3}, "ωB97M-V against r²SCAN+rVV10": {"on_each_member's_sign": {"agree": 4, "disagree": 0}, "on_each_pair's_order": {"agree": 6, "disagree": 0}, "mean_difference": -0.07, "mean_absolute_difference_as_percent_of_the_mean_size": 2.5, "mean_absolute_difference_in_changes_between_members_as_percent_of_their_mean_size": 11.3}, "RPBE against r²SCAN+rVV10": {"on_each_member's_sign": {"agree": 4, "disagree": 0}, "on_each_pair's_order": {"agree": 6, "disagree": 0}, "mean_difference": -0.005, "mean_absolute_difference_as_percent_of_the_mean_size": 2.7, "mean_absolute_difference_in_changes_between_members_as_percent_of_their_mean_size": 26.0}}}, {"quantity": "the energy for the atom to leave with its ligands, in eV", "methods_and_checks": ["A model of a step in thermal atomic layer etching. Materials and reagents are varied systematically, so this pair needn't be a known or workable etch. Each value is the energy of its equation's right side less the left, so a large positive one is a very unfavourable step. What isn't in square brackets is a gas. Each gas is the one written molecule, though some would condense or form dimers, as those of Al and Ga do strongly. Plane-wave PAW DFT, with no zero-point terms. Learned potentials proposed the structures, r²SCAN+rVV10 converged them, and any other method is a single point on those. RPBE has no dispersion term, so can put a state that dispersion binds, as it does a large adsorbed molecule, far too high. This sort missed our check against the temperatures at which chlorosilanes and TiCl₄ begin to etch fluoride powders, which tests only an order. Over 17 cases, the energy of an atom's whole removal from one flat face in r²SCAN+rVV10 put 28 of 38 like pairs (74%) in the measured order, where the mark was 75% and chance gives 50%. Those cases rest on seven slabs, and no other ligand or sort of surface was tested. With two or more ligands on the atom, one search alone can miss a far lower form. "], "members": [{"member": "1", "note": "[Hf with 1 CH₃] → [vacancy] + HfF₃(CH₃). This slab ends otherwise than ZrF₄'s of the same face, with two terminal F on the site for one, so their difference isn't the element's.", "r²SCAN+rVV10": 2.81, "HSE06-D3(BJ)": 2.67, "rev-vdW-DF2": 2.2, "RPBE": 0.97, "ωB97M-V": 2.83}, {"member": "2", "note": "[Hf with 2 CH₃] → [vacancy] + HfF₂(CH₃)₂. With 2 CH₃, a form with a ligand on a neighbouring atom may lie lower. This slab ends otherwise than ZrF₄'s of the same face, with two terminal F on the site for one, so their difference isn't the element's.", "r²SCAN+rVV10": 2.75, "HSE06-D3(BJ)": 2.64, "rev-vdW-DF2": 2.13, "RPBE": 0.84, "ωB97M-V": 2.79}, {"member": "3", "note": "[Hf with 3 CH₃] → [vacancy] + HfF(CH₃)₃. With 3 CH₃, a form with a ligand on a neighbouring atom may lie lower. This slab ends otherwise than ZrF₄'s of the same face, with two terminal F on the site for one, so their difference isn't the element's.", "r²SCAN+rVV10": 2.31, "HSE06-D3(BJ)": 2.23, "rev-vdW-DF2": 1.73, "ωB97M-V": 2.3}, {"member": "4", "note": "[Hf with 4 CH₃] → [vacancy] + Hf(CH₃)₄. With 4 CH₃, a form with a ligand on a neighbouring atom may lie lower. With 4 CH₃, a ligand is mainly bonded to a neighbouring Hf atom. This slab ends otherwise than ZrF₄'s of the same face, with two terminal F on the site for one, so their difference isn't the element's.", "r²SCAN+rVV10": 1.66, "HSE06-D3(BJ)": 1.57, "rev-vdW-DF2": 1.18, "ωB97M-V": 1.64}]}, {"quantity": "the energy of the whole removal from this site, in eV", "methods_and_checks": ["A model of a step in thermal atomic layer etching. Materials and reagents are varied systematically, so this pair needn't be a known or workable etch. Each value is the energy of its equation's right side less the left, so a large positive one is a very unfavourable step. What isn't in square brackets is a gas. Each gas is the one written molecule, though some would condense or form dimers, as those of Al and Ga do strongly. Plane-wave PAW DFT, with no zero-point terms. Learned potentials proposed the structures, r²SCAN+rVV10 converged them, and any other method is a single point on those. RPBE has no dispersion term, so can put a state that dispersion binds, as it does a large adsorbed molecule, far too high. This sort missed our check against the temperatures at which chlorosilanes and TiCl₄ begin to etch fluoride powders, which tests only an order. Over 17 cases, the energy of an atom's whole removal from one flat face in r²SCAN+rVV10 put 28 of 38 like pairs (74%) in the measured order, where the mark was 75% and chance gives 50%. Those cases rest on seven slabs, and no other ligand or sort of surface was tested. With two or more ligands on the atom, one search alone can miss a far lower form. "], "members": [{"member": "1", "note": "[surface] + CH₄ → [vacancy] + HfF₃(CH₃) + HF. This slab ends otherwise than ZrF₄'s of the same face, with two terminal F on the site for one, so their difference isn't the element's.", "r²SCAN+rVV10": 5.24, "HSE06-D3(BJ)": 4.94, "rev-vdW-DF2": 4.55, "RPBE": 3.36, "ωB97M-V": 5.15}, {"member": "2", "note": "[surface] + 2 CH₄ → [vacancy] + HfF₂(CH₃)₂ + 2 HF. This slab ends otherwise than ZrF₄'s of the same face, with two terminal F on the site for one, so their difference isn't the element's.", "r²SCAN+rVV10": 7.66, "HSE06-D3(BJ)": 7.24, "rev-vdW-DF2": 6.92, "RPBE": 5.71, "ωB97M-V": 7.51}, {"member": "3", "note": "[surface] + 3 CH₄ → [vacancy] + HfF(CH₃)₃ + 3 HF. This slab ends otherwise than ZrF₄'s of the same face, with two terminal F on the site for one, so their difference isn't the element's.", "r²SCAN+rVV10": 10.2, "HSE06-D3(BJ)": 9.65, "rev-vdW-DF2": 9.4, "RPBE": 8.17, "ωB97M-V": 9.97}, {"member": "4", "note": "[surface] + 4 CH₄ → [vacancy] + Hf(CH₃)₄ + 4 HF. This slab ends otherwise than ZrF₄'s of the same face, with two terminal F on the site for one, so their difference isn't the element's.", "r²SCAN+rVV10": 12.82, "HSE06-D3(BJ)": 12.14, "rev-vdW-DF2": 11.97, "RPBE": 10.72, "ωB97M-V": 12.53}], "agreement": {"margin": 0.03, "all methods but RPBE": {"on_each_member's_sign": {"agree": 4, "disagree": 0}, "on_each_pair's_order": {"agree": 6, "disagree": 0}}, "all methods": {"on_each_member's_sign": {"agree": 4, "disagree": 0}, "on_each_pair's_order": {"agree": 6, "disagree": 0}}, "HSE06-D3(BJ) against r²SCAN+rVV10": {"on_each_member's_sign": {"agree": 4, "disagree": 0}, "on_each_pair's_order": {"agree": 6, "disagree": 0}, "mean_difference": -0.487, "mean_absolute_difference_as_percent_of_the_mean_size": 5.4, "mean_absolute_difference_in_changes_between_members_as_percent_of_their_mean_size": 5.0}, "rev-vdW-DF2 against r²SCAN+rVV10": {"on_each_member's_sign": {"agree": 4, "disagree": 0}, "on_each_pair's_order": {"agree": 6, "disagree": 0}, "mean_difference": -0.77, "mean_absolute_difference_as_percent_of_the_mean_size": 8.6, "mean_absolute_difference_in_changes_between_members_as_percent_of_their_mean_size": 2.1}, "ωB97M-V against r²SCAN+rVV10": {"on_each_member's_sign": {"agree": 4, "disagree": 0}, "on_each_pair's_order": {"agree": 6, "disagree": 0}, "mean_absolute_difference_as_percent_of_the_mean_size": 2.1, "mean_absolute_difference_in_changes_between_members_as_percent_of_their_mean_size": 2.7}, "RPBE against r²SCAN+rVV10": {"on_each_member's_sign": {"agree": 4, "disagree": 0}, "on_each_pair's_order": {"agree": 6, "disagree": 0}, "mean_difference": -1.99, "mean_absolute_difference_as_percent_of_the_mean_size": 22.2, "mean_absolute_difference_in_changes_between_members_as_percent_of_their_mean_size": 2.9}}}, {"quantity": "the energy of the whole removal from the bulk crystal, in eV", "methods_and_checks": ["A model of a step in thermal atomic layer etching. Materials and reagents are varied systematically, so this pair needn't be a known or workable etch. Each value is the energy of its equation's right side less the left, so a large positive one is a very unfavourable step. What isn't in square brackets is a gas. Each gas is the one written molecule, though some would condense or form dimers, as those of Al and Ga do strongly. Plane-wave PAW DFT, with no zero-point terms. Learned potentials proposed the structures, r²SCAN+rVV10 converged them, and any other method is a single point on those. RPBE has no dispersion term, so can put a state that dispersion binds, as it does a large adsorbed molecule, far too high. This sort missed our check against the temperatures at which chlorosilanes and TiCl₄ begin to etch fluoride powders, which tests only an order. Over 17 cases, the energy of an atom's whole removal from one flat face in r²SCAN+rVV10 put 28 of 38 like pairs (74%) in the measured order, where the mark was 75% and chance gives 50%. Those cases rest on seven slabs, and no other ligand or sort of surface was tested. With two or more ligands on the atom, one search alone can miss a far lower form. "], "members": [{"member": "1", "note": "[Hf's share of the crystal] + CH₄ → HfF₃(CH₃) + HF.", "r²SCAN+rVV10": 5.0, "HSE06-D3(BJ)": 4.53, "rev-vdW-DF2": 4.18, "RPBE": 2.68, "ωB97M-V": 4.98}, {"member": "2", "note": "[Hf's share of the crystal] + 2 CH₄ → HfF₂(CH₃)₂ + 2 HF.", "r²SCAN+rVV10": 7.43, "HSE06-D3(BJ)": 6.83, "rev-vdW-DF2": 6.55, "RPBE": 5.03, "ωB97M-V": 7.33}, {"member": "3", "note": "[Hf's share of the crystal] + 3 CH₄ → HfF(CH₃)₃ + 3 HF.", "r²SCAN+rVV10": 9.96, "HSE06-D3(BJ)": 9.24, "rev-vdW-DF2": 9.03, "RPBE": 7.5, "ωB97M-V": 9.8}, {"member": "4", "note": "[Hf's share of the crystal] + 4 CH₄ → Hf(CH₃)₄ + 4 HF.", "r²SCAN+rVV10": 12.58, "HSE06-D3(BJ)": 11.73, "rev-vdW-DF2": 11.59, "RPBE": 10.04, "ωB97M-V": 12.35}], "agreement": {"margin": 0.03, "all methods but RPBE": {"on_each_member's_sign": {"agree": 4, "disagree": 0}, "on_each_pair's_order": {"agree": 6, "disagree": 0}}, "all methods": {"on_each_member's_sign": {"agree": 4, "disagree": 0}, "on_each_pair's_order": {"agree": 6, "disagree": 0}}, "HSE06-D3(BJ) against r²SCAN+rVV10": {"on_each_member's_sign": {"agree": 4, "disagree": 0}, "on_each_pair's_order": {"agree": 6, "disagree": 0}, "mean_difference": -0.66, "mean_absolute_difference_as_percent_of_the_mean_size": 7.5, "mean_absolute_difference_in_changes_between_members_as_percent_of_their_mean_size": 5.0}, "rev-vdW-DF2 against r²SCAN+rVV10": {"on_each_member's_sign": {"agree": 4, "disagree": 0}, "on_each_pair's_order": {"agree": 6, "disagree": 0}, "mean_difference": -0.905, "mean_absolute_difference_as_percent_of_the_mean_size": 10.4, "mean_absolute_difference_in_changes_between_members_as_percent_of_their_mean_size": 2.2}, "ωB97M-V against r²SCAN+rVV10": {"on_each_member's_sign": {"agree": 4, "disagree": 0}, "on_each_pair's_order": {"agree": 6, "disagree": 0}, "mean_difference": -0.127, "mean_absolute_difference_as_percent_of_the_mean_size": 1.5, "mean_absolute_difference_in_changes_between_members_as_percent_of_their_mean_size": 2.7}, "RPBE against r²SCAN+rVV10": {"on_each_member's_sign": {"agree": 4, "disagree": 0}, "on_each_pair's_order": {"agree": 6, "disagree": 0}, "mean_difference": -2.43, "mean_absolute_difference_as_percent_of_the_mean_size": 27.8, "mean_absolute_difference_in_changes_between_members_as_percent_of_their_mean_size": 2.8}}}, {"quantity": "the energy to take up the last ligand from another reagent, in eV", "methods_and_checks": ["A model of a step in thermal atomic layer etching. Materials and reagents are varied systematically, so this pair needn't be a known or workable etch. Each value is the energy of its equation's right side less the left, so a large positive one is a very unfavourable step. What isn't in square brackets is a gas. Each gas is the one written molecule, though some would condense or form dimers, as those of Al and Ga do strongly. Plane-wave PAW DFT, with no zero-point terms. Learned potentials proposed the structures, r²SCAN+rVV10 converged them, and any other method is a single point on those. RPBE has no dispersion term, so can put a state that dispersion binds, as it does a large adsorbed molecule, far too high. This sort missed our check against the temperatures at which chlorosilanes and TiCl₄ begin to etch fluoride powders, which tests only an order. Over 17 cases, the energy of an atom's whole removal from one flat face in r²SCAN+rVV10 put 28 of 38 like pairs (74%) in the measured order, where the mark was 75% and chance gives 50%. Those cases rest on seven slabs, and no other ligand or sort of surface was tested. With two or more ligands on the atom, one search alone can miss a far lower form. "], "members": [{"member": "1", "note": "[surface] + Al(CH₃)₃ → [Hf with 1 CH₃] + AlF(CH₃)₂. This slab ends otherwise than ZrF₄'s of the same face, with two terminal F on the site for one, so their difference isn't the element's.", "r²SCAN+rVV10": 0.26, "HSE06-D3(BJ)": 0.23, "rev-vdW-DF2": 0.25, "RPBE": 0.33, "ωB97M-V": 0.21}, {"member": "2", "note": "[Hf with 1 CH₃] + Al(CH₃)₃ → [Hf with 2 CH₃] + AlF(CH₃)₂. With 2 CH₃, a form with a ligand on a neighbouring atom may lie lower. This slab ends otherwise than ZrF₄'s of the same face, with two terminal F on the site for one, so their difference isn't the element's.", "r²SCAN+rVV10": 0.32, "HSE06-D3(BJ)": 0.29, "rev-vdW-DF2": 0.32, "RPBE": 0.42, "ωB97M-V": 0.28}, {"member": "3", "note": "[Hf with 2 CH₃] + Al(CH₃)₃ → [Hf with 3 CH₃] + AlF(CH₃)₂. With 2 CH₃, a form with a ligand on a neighbouring atom may lie lower. With 3 CH₃, a form with a ligand on a neighbouring atom may lie lower. This slab ends otherwise than ZrF₄'s of the same face, with two terminal F on the site for one, so their difference isn't the element's.", "r²SCAN+rVV10": 0.8, "HSE06-D3(BJ)": 0.78, "rev-vdW-DF2": 0.79, "ωB97M-V": 0.84}, {"member": "4", "note": "[Hf with 3 CH₃] + Al(CH₃)₃ → [Hf with 4 CH₃] + AlF(CH₃)₂. With 3 CH₃, a form with a ligand on a neighbouring atom may lie lower. With 4 CH₃, a form with a ligand on a neighbouring atom may lie lower. With 4 CH₃, a ligand is mainly bonded to a neighbouring Hf atom. This slab ends otherwise than ZrF₄'s of the same face, with two terminal F on the site for one, so their difference isn't the element's.", "r²SCAN+rVV10": 1.1, "HSE06-D3(BJ)": 1.11, "rev-vdW-DF2": 1.01, "RPBE": 1.1, "ωB97M-V": 1.1}]}, {"quantity": "the energy of the whole removal from this site by that reagent, in eV", "methods_and_checks": ["A model of a step in thermal atomic layer etching. Materials and reagents are varied systematically, so this pair needn't be a known or workable etch. Each value is the energy of its equation's right side less the left, so a large positive one is a very unfavourable step. What isn't in square brackets is a gas. Each gas is the one written molecule, though some would condense or form dimers, as those of Al and Ga do strongly. Plane-wave PAW DFT, with no zero-point terms. Learned potentials proposed the structures, r²SCAN+rVV10 converged them, and any other method is a single point on those. RPBE has no dispersion term, so can put a state that dispersion binds, as it does a large adsorbed molecule, far too high. This sort missed our check against the temperatures at which chlorosilanes and TiCl₄ begin to etch fluoride powders, which tests only an order. Over 17 cases, the energy of an atom's whole removal from one flat face in r²SCAN+rVV10 put 28 of 38 like pairs (74%) in the measured order, where the mark was 75% and chance gives 50%. Those cases rest on seven slabs, and no other ligand or sort of surface was tested. With two or more ligands on the atom, one search alone can miss a far lower form. "], "members": [{"member": "1", "note": "[surface] + Al(CH₃)₃ → [vacancy] + HfF₃(CH₃) + AlF(CH₃)₂. This slab ends otherwise than ZrF₄'s of the same face, with two terminal F on the site for one, so their difference isn't the element's.", "r²SCAN+rVV10": 3.07, "HSE06-D3(BJ)": 2.9, "rev-vdW-DF2": 2.45, "RPBE": 1.3, "ωB97M-V": 3.04}, {"member": "2", "note": "[surface] + 2 Al(CH₃)₃ → [vacancy] + HfF₂(CH₃)₂ + 2 AlF(CH₃)₂. This slab ends otherwise than ZrF₄'s of the same face, with two terminal F on the site for one, so their difference isn't the element's.", "r²SCAN+rVV10": 3.32, "HSE06-D3(BJ)": 3.16, "rev-vdW-DF2": 2.71, "RPBE": 1.59, "ωB97M-V": 3.28}, {"member": "3", "note": "[surface] + 3 Al(CH₃)₃ → [vacancy] + HfF(CH₃)₃ + 3 AlF(CH₃)₂. This slab ends otherwise than ZrF₄'s of the same face, with two terminal F on the site for one, so their difference isn't the element's.", "r²SCAN+rVV10": 3.69, "HSE06-D3(BJ)": 3.53, "rev-vdW-DF2": 3.09, "RPBE": 1.99, "ωB97M-V": 3.63}, {"member": "4", "note": "[surface] + 4 Al(CH₃)₃ → [vacancy] + Hf(CH₃)₄ + 4 AlF(CH₃)₂. This slab ends otherwise than ZrF₄'s of the same face, with two terminal F on the site for one, so their difference isn't the element's.", "r²SCAN+rVV10": 4.13, "HSE06-D3(BJ)": 3.98, "rev-vdW-DF2": 3.56, "RPBE": 2.48, "ωB97M-V": 4.07}], "agreement": {"margin": 0.03, "all methods but RPBE": {"on_each_member's_sign": {"agree": 4, "disagree": 0}, "on_each_pair's_order": {"agree": 6, "disagree": 0}}, "all methods": {"on_each_member's_sign": {"agree": 4, "disagree": 0}, "on_each_pair's_order": {"agree": 6, "disagree": 0}}, "HSE06-D3(BJ) against r²SCAN+rVV10": {"on_each_member's_sign": {"agree": 4, "disagree": 0}, "on_each_pair's_order": {"agree": 6, "disagree": 0}, "mean_difference": -0.16, "mean_absolute_difference_as_percent_of_the_mean_size": 4.5, "mean_absolute_difference_in_changes_between_members_as_percent_of_their_mean_size": 1.7}, "rev-vdW-DF2 against r²SCAN+rVV10": {"on_each_member's_sign": {"agree": 4, "disagree": 0}, "on_each_pair's_order": {"agree": 6, "disagree": 0}, "mean_difference": -0.6, "mean_absolute_difference_as_percent_of_the_mean_size": 16.9, "mean_absolute_difference_in_changes_between_members_as_percent_of_their_mean_size": 4.5}, "ωB97M-V against r²SCAN+rVV10": {"on_each_member's_sign": {"agree": 4, "disagree": 0}, "on_each_pair's_order": {"agree": 6, "disagree": 0}, "mean_difference": -0.0475, "mean_absolute_difference_as_percent_of_the_mean_size": 1.3, "mean_absolute_difference_in_changes_between_members_as_percent_of_their_mean_size": 3.1}, "RPBE against r²SCAN+rVV10": {"on_each_member's_sign": {"agree": 4, "disagree": 0}, "on_each_pair's_order": {"agree": 6, "disagree": 0}, "mean_difference": -1.71, "mean_absolute_difference_as_percent_of_the_mean_size": 48.2, "mean_absolute_difference_in_changes_between_members_as_percent_of_their_mean_size": 11.0}}}]}